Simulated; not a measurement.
{"formula": "LaRh2Zn2", "space_group": "I4/mmm", "property": "electric field gradients and quadrupole couplings", "method": {"name": "r²SCAN", "program": "dft", "known_error": "In our tests on 74 crystals, 83 quadrupole couplings of various elements lay typically 10% from the measured ones, and within 25% four times in five, though small ones can be far off."}, "notes": ["The gradients are for atoms at rest. Vzz is the tensor's principal value of largest size. A coupling is the size of eQVzz/h, for the isotope's tabulated quadrupole moment Q (Stone, IAEA, INDC(NDS)-0833, 2021)."], "caution": "Some of these results are doubtful; see the notes after them.", "structure": {"cell": {"a": 4.469, "c": 9.228}, "sites": [["La", "2a", 0, 0, 0], ["Rh", "4d", 0, 0.5, 0.25], ["Zn", "4e", 0, 0, 0.3671]], "relaxed_in": "r²SCAN", "starting_structure": "a calculated one from the Alexandria database"}, "values": {"sites": {"La": {"Vzz_1e21_V_per_m2": -10.1, "asymmetry": 0.0, "Vzz_axis": "along c (towards a neighbouring Zn)", "isotope": "139La", "quadrupole_coupling_size_MHz": 50.5, "highest_NQR_line_MHz": 10.8}, "Rh": {"Vzz_1e21_V_per_m2": 7.03, "asymmetry": 0.0}, "Zn": {"Vzz_1e21_V_per_m2": 2.64, "asymmetry": 0.0, "isotope": "67Zn", "quadrupole_coupling_size_MHz": 7.8, "highest_NQR_line_MHz": 2.34}}}, "ground_state": {"method": "r²SCAN", "program": "dft", "energy_above_hull_meV_per_atom": 76, "magnetic_order": "none"}, "notes_on_the_results": {"notes": ["At Rh and Zn, a coarser mesh of k-points may change the gradient by up to a quarter, or by 0.04 × 10²¹ V/m² where it is small."]}, "run_times": {"this_property": ["r²SCAN single point with electric field gradients, 2 runs (5 atoms): 42 s (4,500 k-points) and 46 s (2,025 k-points) on 4 vCPUs (Intel Xeon)."]}}